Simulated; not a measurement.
{"title": "The residual resistivity of Pd2Si (Fe2P type) with a long-range order of 0.50", "composition, at.%": {"Si": 33.3, "Pd": 66.7}, "the perfect crystal": "Pd2Si (Fe2P type), P-62m (189)", "series": ["The residual resistivity of Pd2Si (Fe2P type) as it loses its order", "The residual resistivity of silicides with a long-range order of about 0.5"], "method": "The Kubo–Greenwood formula, summed by our own script on the levels and velocities of plane-wave PAW DFT in VASP 6.6.1, in r²SCAN, PBEsol and LDA, all on structures that PBEsol relaxed at 400 eV on 2×2×2 k-points. Each method has one self-consistent run on each cell, on 8 other inequivalent k-points, at 400 eV, with a Gaussian smearing of 0.1 eV and the PBE PAW datasets Si and Pd. These cells have no spin, since PBEsol, begun with parallel moments, had kept none over 0.15 μB by the end of its relaxation, though its iterations can lose weak ones. A periodic cell conducts perfectly by itself, so each one's conductivity, as a mean over directions, was summed with an added scattering rate η of 0.1 to 0.5 eV (a Lorentzian's half width), and fitted to 1/(ρ + aη) + cη. The result is the cells' mean ρ, and the extrapolation is our own. The atoms are at rest, so it leaves out phonons, as well as grain boundaries, surfaces, spin–orbit coupling and localisation beyond the cell.", "structures found by": "Three supercells of different shapes each had 63 Si and 126 Pd sites. In each, 21 random atoms of each element swapped places. The long-range order is 1 less the shares of each element's sites that hold the other, so that 0 is random. Each cell was shaken and relaxed on the learned potential PET-MAD, and PBEsol then relaxed its atoms and its cell. The disorder is frozen in, and wasn't annealed. We didn't calculate whether the crystal would hold so much, or would hold it in this form, so a real film may instead have other defects, clusters or a second phase.", "our tests": "We compared about 680 of our results with about 3 defects for each 100 sites, in PBEsol, with the dilute limit by another method and program, which they needn't match exactly. In hosts with ample carriers, about 530 defects with no spin gave a median of 0.99 times that limit, with four fifths between 0.78 and 1.22 times, and all between 0.3 and 2.5. Another 70 weak scatterers, whose limit is under 5 µΩ·cm, gave 0.8 to 2.3 times, and 34 that were run with spin 0.2 to 1.9. In semimetals and other hosts with few carriers, 46 gave 0.1 to 3.3 times. That leaves out the cases that we call unresolved and ten whose guests lay in another place, and no larger amount was compared. The functionals share these errors, so their spread is no bound on them.", "lab check": "This method narrowly passed its lab check on crystals. r²SCAN (or PBEsol, for three with moments) was off by a factor of 1.32 on average, where our limit for passing is 1.35, against the measured residual resistivities of 21 crystals with 2 to 26% of vacancies or solutes. It gave 0.6 to 1.3 times the measured value, but 3.5 times for one nitride whose perfect crystal is unstable. It put in the right order all ten pairs that differ only in amount, and whose measured values differ by over 20%. None had interstitials or exchanged atoms, and none was of NiAl, TiN, Ru, Mo, Rh or Ir.", "doubts": ["Some of these results are doubtful; see the notes after them."], "results": {"r²SCAN": {"the residual resistivity, in µΩ·cm": 145, "the same from each cell alone, µΩ·cm": [138, 151, 147], "the same from η of 0.2 to 0.6 eV, µΩ·cm": 147, "states at the Fermi level, per eV and atom": 0.31, "the perfect crystal's states there": 0.18, "energy over the perfect crystal, eV per atom": 0.199}, "PBEsol": {"the residual resistivity, in µΩ·cm": 148, "the same from each cell alone, µΩ·cm": [139, 156, 149], "the same from η of 0.2 to 0.6 eV, µΩ·cm": 150, "states at the Fermi level, per eV and atom": 0.33, "the perfect crystal's states there": 0.19, "energy over the perfect crystal, eV per atom": 0.208}, "LDA": {"the residual resistivity, in µΩ·cm": 147, "the same from each cell alone, µΩ·cm": [139, 155, 148], "the same from η of 0.2 to 0.6 eV, µΩ·cm": 149, "states at the Fermi level, per eV and atom": 0.33, "the perfect crystal's states there": 0.19, "energy over the perfect crystal, eV per atom": 0.212}}, "the methods' range, as % of their mean": 2, "each element's rough share of the states at the Fermi level within the atoms' spheres, in r²SCAN, %": {"Si": 13, "Pd": 87}, "the relaxed cells, in PBEsol": {"density, g/cm³": 9.23, "the perfect crystal's density, g/cm³": 9.61, "swelling over the perfect crystal with as many sites, % by volume (unsure by 0.5 points or more)": 4.1, "the largest principal strain of any cell against the perfect crystal, at equal volumes, % (unsure by up to 2 points)": 10.4, "rms move of the atoms from their sites, Å": 1.09, "shortest and typical distance from an atom of the first element to the nearest of the second, Å": {"Si–Si": [2.34, 2.86], "Si–Pd": [2.26, 2.36], "Pd–Pd": [2.57, 2.74]}}, "the first cell": {"vectors, Å": [[-0.153, -11.78, 6.278], [-10.585, 6.043, 6.733], [-10.025, -5.991, -9.369]], "atoms, Å": [["Si", -14.45, -8.27, 0.97], ["Si", -13.69, -7.73, 3.68], ["Si", -10.43, -9.76, 2.92], ["Si", -13.93, -0.18, -1.77], ["Si", -16.37, -3.05, 1.74], ["Si", -17.2, -5.61, 2.22], ["Si", -19.71, -2.24, -0.33], ["Si", -6.85, -12.41, -1.04], ["Si", -14.44, -4.13, 6.46], ["Si", -4.73, -11.06, 1.99], ["Si", -3.22, -9.09, 3.69], ["Si", -7.77, -11.16, 4.48], ["Si", -11.96, -6.07, 10.42], ["Si", -16.25, -9.26, 6.99], ["Si", -11.1, -6.77, -4.64], ["Si", -8.66, -7.38, -4.96], ["Si", -7.85, -4.01, -2.23], ["Si", -11.3, -5.95, -1.74], ["Si", -5.53, -5.9, -2.66], ["Si", -10.55, -1.91, -0.56], ["Si", -10.63, -5.59, 1.21], ["Si", -5.74, -6.53, 0.83], ["Si", -10.04, -2.14, 3.14], ["Si", -6.59, -3.61, 2.64], ["Si", -8.95, -6.61, 4.56], ["Si", -11.53, -3.94, 4.71], ["Si", -7.33, -3.86, 6.43], ["Si", -10.85, -5.7, 8.01], ["Si", -11.11, -2.24, 8.41], ["Si", -17.96, -9.78, 0.8], ["Si", -1.31, -10.33, 5.67], ["Si", -18.99, -7.6, 2.36], ["Si", -13.39, -7.97, 6.24], ["Si", -10.8, -9.5, 6.41], ["Si", -13.3, -0.17, 1.85], ["Si", -13.44, 3.47, 3.72], ["Si", -9.91, 2.11, 2.84], ["Si", -13.84, -0.57, 5.19], ["Si", -5.65, -2.74, -2.57], ["Si", -10.77, 0.02, 4.87], ["Si", -4.32, -1.88, -0.5], ["Si", -10.06, 1.97, 6.42], ["Si", -6.9, -0.48, 0.9], ["Si", -2.08, -3.66, 0.18], ["Si", -1.47, -1.96, 2.07], ["Si", -3.79, -1.05, 3.51], ["Si", -9.98, -10.61, -6.61], ["Si", -3.27, -5.56, 4.58], ["Si", -12.09, -9.07, -4.52], ["Si", -10.25, -10.42, -1.51], ["Si", -14.22, -9.05, -2.12], ["Si", -4.9, -8.22, 6.88], ["Si", -6.37, -6.36, 8.07], ["Si", -6.79, 0.25, 4.74], ["Si", -9.0, -7.22, 10.42], ["Si", -14.65, -2.57, -5.13], ["Si", -17.37, -6.5, -1.24], ["Si", -13.95, -4.99, -2.1], ["Si", -9.69, -6.12, -8.74], ["Si", -10.37, -13.21, -2.61], ["Si", -17.36, -9.94, 3.89], ["Si", -9.52, -4.63, -6.8], ["Si", -17.51, -0.93, -0.53], ["Pd", -10.08, -9.36, 0.55], ["Pd", -14.09, -12.07, 2.1], ["Pd", -8.81, -11.81, 0.04], ["Pd", -16.91, -7.66, 0.85], ["Pd", -13.46, -10.22, 0.11], ["Pd", -11.46, -11.45, 1.67], ["Pd", -15.81, -9.97, 2.01], ["Pd", -12.25, -8.14, 1.77], ["Pd", -9.2, -12.49, 2.66], ["Pd", -16.86, -7.55, 3.68], ["Pd", -12.76, -10.11, 3.67], ["Pd", -10.3, -11.36, 4.98], ["Pd", -15.13, -9.39, 4.85], ["Pd", -11.44, -7.9, 4.63], ["Pd", -14.06, -3.66, 1.44], ["Pd", -12.82, -5.82, 0.29], ["Pd", -16.21, -4.96, 0.22], ["Pd", -14.81, -6.22, 2.29], ["Pd", -18.8, -3.85, 1.73], ["Pd", -14.93, -1.46, 2.85], ["Pd", -7.02, -7.78, -3.36], ["Pd", -13.85, -3.72, 4.22], ["Pd", -12.24, -5.65, 3.12], ["Pd", -10.14, -8.63, -3.26], ["Pd", -16.5, -4.32, 4.0], ["Pd", -14.99, -6.3, 5.42], ["Pd", -8.16, -9.38, -1.46], ["Pd", -5.14, -8.05, -1.13], ["Pd", -7.42, -8.1, 0.69], ["Pd", -6.45, -12.43, 2.93], ["Pd", -12.38, -5.67, 6.2], ["Pd", -9.63, -6.96, -0.47], ["Pd", -6.18, -10.54, 0.2], ["Pd", -8.06, -10.1, 2.29], ["Pd", -4.55, -8.52, 1.61], ["Pd", -7.03, -7.5, 3.23], ["Pd", -9.64, -7.37, 2.42], ["Pd", -5.72, -9.86, 3.71], ["Pd", -3.78, -12.15, 3.97], ["Pd", -8.87, -9.06, 4.73], ["Pd", -4.72, -7.49, 4.56], ["Pd", -9.83, -14.36, 0.61], ["Pd", -15.37, 0.17, 0.31], ["Pd", -12.43, -14.16, 1.19], ["Pd", -7.54, -5.38, -5.64], ["Pd", -11.91, -4.77, -3.78], ["Pd", -7.25, -3.0, -4.34], ["Pd", -9.88, -3.13, -3.0], ["Pd", -11.85, -1.26, -2.53], ["Pd", -9.25, -5.86, -3.14], ["Pd", -7.2, -6.03, -1.14], ["Pd", -12.07, -3.74, -1.27], ["Pd", -8.16, -1.61, -1.16], ["Pd", -6.28, -3.4, -0.32], ["Pd", -13.1, -1.54, -0.02], ["Pd", -9.43, -4.12, -0.41], ["Pd", -7.7, -5.3, 1.47], ["Pd", -11.34, -3.26, 1.46], ["Pd", -8.34, -2.34, 1.48], ["Pd", -5.02, -5.43, 2.82], ["Pd", -12.29, -1.51, 3.67], ["Pd", -9.66, -4.61, 3.26], ["Pd", -7.12, -5.1, 4.51], ["Pd", -8.08, -2.56, 4.43], ["Pd", -10.43, -2.14, 5.84], ["Pd", -5.02, -5.25, 6.36], ["Pd", -12.93, -2.31, 6.66], ["Pd", -9.59, -4.72, 6.09], ["Pd", -8.5, -5.51, 8.62], ["Pd", -12.95, -4.41, 8.67], ["Pd", -8.68, -2.67, 8.04], ["Pd", -16.13, -9.9, -0.86], ["Pd", -2.41, -7.06, 2.71], ["Pd", -10.47, -4.21, 9.92], ["Pd", -18.68, -11.33, 2.38], ["Pd", -0.84, -8.23, 4.54], ["Pd", -8.65, 1.3, 0.94], ["Pd", -14.84, -7.38, 8.11], ["Pd", -13.0, -10.33, 6.44], ["Pd", -10.89, -0.41, 1.39], ["Pd", -15.04, 1.68, 2.61], ["Pd", -11.93, -8.05, 8.26], ["Pd", -8.8, -0.07, 3.32], ["Pd", -12.21, 1.33, 3.42], ["Pd", -3.85, -4.18, -1.52], ["Pd", -10.98, 3.48, 4.74], ["Pd", -3.47, -5.72, 0.61], ["Pd", -8.66, -0.09, 6.17], ["Pd", -11.26, 0.13, 7.47], ["Pd", -4.35, -2.98, 1.64], ["Pd", -19.49, -6.62, 0.27], ["Pd", -6.1, -1.34, 3.07], ["Pd", -2.22, -4.19, 2.73], ["Pd", -10.75, -11.45, -4.53], ["Pd", -4.48, -3.23, 4.53], ["Pd", -13.33, -7.14, -3.37], ["Pd", -14.18, -12.75, -0.65], ["Pd", -8.47, -11.75, -2.83], ["Pd", -6.27, -1.7, 6.24], ["Pd", -12.39, -10.48, -2.58], ["Pd", -11.42, -12.36, -0.74], ["Pd", -12.06, -8.13, -1.12], ["Pd", -7.02, -7.44, 6.08], ["Pd", -3.61, -10.0, 5.82], ["Pd", -6.38, 1.37, 2.7], ["Pd", -1.9, -0.91, -0.14], ["Pd", -9.76, -7.38, 6.73], ["Pd", -6.35, -10.16, 6.25], ["Pd", -4.43, -0.24, 1.18], ["Pd", -7.98, -8.24, 8.56], ["Pd", -4.01, -9.55, 8.59], ["Pd", -11.94, -5.74, -6.59], ["Pd", -14.51, -5.0, -4.66], ["Pd", -8.27, 2.31, 4.75], ["Pd", -16.57, -12.8, 1.08], ["Pd", -18.76, -1.88, -2.52], ["Pd", -14.21, -2.69, -2.81], ["Pd", -16.28, -4.65, -2.56], ["Pd", -14.86, -6.99, -1.01], ["Pd", -18.56, -4.23, -1.1], ["Pd", -15.77, -2.45, -0.55], ["Pd", -16.22, -0.34, -2.42], ["Pd", -12.74, -13.18, -3.07], ["Pd", -9.22, -15.39, -2.96], ["Pd", -11.51, -15.09, -1.48], ["Pd", -7.57, -14.72, -0.9]]}, "notes_on_the_results": {"doubts": ["In our other runs, in r²SCAN, this crystal distorted easily beside a defect, so part of the value may come from the host's own distortion.", "In the relaxation up to 80% of a cell's atoms on sites moved by over 0.6 Å, so the lattice has partly rebuilt itself, and the name says only how it began.", "A cell changed its shape by 10%, which a film's surroundings might not allow."]}, "run_times": ["relaxations with the learned potential PET-MAD, and not DFT, 4 runs (189 atoms): 47 to 409 s each on 4 vCPUs (AMD EPYC).", "PBEsol test for moments, in VASP, 4 runs (189 atoms): 985 to 1,687 s each on 32 vCPUs (AMD EPYC, Intel Xeon).", "PBEsol relaxation, in VASP, 6 runs (189 atoms): 676 to 5,022 s each on 32 vCPUs (AMD EPYC, Intel Xeon).", "r²SCAN single point with optical matrix elements, in VASP, 6 runs (189 atoms): 1,728 to 3,145 s each on 32 vCPUs (AMD EPYC, Intel Xeon).", "PBEsol single point with optical matrix elements, in VASP, 6 runs (189 atoms): 1,007 to 2,594 s each on 32 vCPUs (AMD EPYC).", "LDA single point with optical matrix elements, in VASP, 6 runs (189 atoms): 772 to 2,000 s each on 32 vCPUs (AMD EPYC, Intel Xeon)."]}